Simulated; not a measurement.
{"formula": "NiSeO2", "space_group": "C2", "property": "Bader charges", "method": {"name": "r²SCAN+U+rVV10 (U = 2.4 eV on Ni), with Bader's analysis of the density", "program": "our DFT code", "known_error": "In our tests on over 100 crystals, our DFT code's and VASP's mean charges of an element differed by 0.01 e in the median, and by about 0.3 e at most, in perchlorates, where our DFT code's match a calculation with all the electrons."}, "notes": ["Sites are numbered by element in the order of the structure's list, and are given only where an element's atoms differ by 0.05 e or more.", "A Bader charge is not an oxidation state: in a salt it's usually smaller, and in an alloy it also counts how the atoms share the space.", "Our own script averages the atoms' charges, and gives any maximum of the density on a bond between two like atoms of a non-metal or metalloid to those atoms.", "The remaining notes are on the crystal's structure and ground state.", "In our tests on oxides of divalent Mn or Ni, the gap in r²SCAN with a U was mostly too narrow, by up to 1.8 eV.", "r²SCAN+U+rVV10 can choose the wrong magnetic order, or give one to a crystal that really has none."], "values": {"mean_charges_e": {"Ni": 0.92, "Se": 1.27, "O": -1.09}, "charges_of_unlike_sites_e": {"Ni1": 1.26, "Ni2": 0.58}, "mean_basin_volumes_Å3": {"Ni": 13.1, "Se": 18.3, "O": 13.6}}, "structure": {"cell": {"a": 11.923, "b": 4.365, "c": 4.9, "beta": 113.22}, "sites": [["Ni", "2a", 0, 0, 0], ["Ni", "2b", 0, 0.3755, 0.5], ["Se", "4c", 0.1518, 0.7271, 0.6578], ["O", "4c", 0.1, 0.0694, 0.7664], ["O", "4c", 0.1431, 0.8248, 0.3095]], "relaxed_in": "r²SCAN+U+rVV10 (U = 2.4 eV on Ni)", "starting_structure": "a calculated one from the Alexandria database"}, "ground_state": {"method": "r²SCAN+U+rVV10", "program": "our DFT code", "energy_above_hull_meV_per_atom": 392, "magnetic_order": "antiferromagnetic"}, "run_times": {"this_property": ["Our DFT code, r²SCAN+U+rVV10 single point with Bader charges (16 atoms, 160 k-points, spin-polarised): 78 s on 16 vCPUs (Intel Xeon)."]}}